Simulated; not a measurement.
{"formula": "Ba2SnVO6", "space_group": "I4/mmm", "property": "infrared spectrum", "method": {"name": "r²SCAN+U (U = 1 eV on V), from the harmonic vibrations at Γ and the Born charges, with those charges from Berry phases, and with the electronic permittivity in HSE06", "program": "dft", "known_error": "In our tests of r²SCAN on 200 measured infrared and Raman lines of 41 crystals, half of the frequencies were within 1.6% and nine in ten within 7%, soft ones worst, but no intensity was compared with a measurement; none of those tests was on a magnet."}, "notes": ["In our tests HSE06's electronic permittivity was 5% below the measured one in MnO, and 7 to 25% below PBEsol+U's in four oxides.", "By symmetry, the optical modes are 2A1g + 2B1g + B2g + 3Eg, seen in Raman spectra alone; 4A2u + 5Eu, seen in infrared spectra alone; and A2g + B1u, seen in neither.", "Only a few kinds of bond are examined in naming a mode's motion, so it may also stretch others.", "The magnetic order has less symmetry than the atoms, and the modes are averaged over its domains, so any splitting that it causes is left out.", "The lines are at their harmonic, transverse frequencies. Stability away from Γ wasn't calculated. Intensities are areas, averaged over directions and for a mole of the formula as it's written. A relative one has the largest as 100, and is null where symmetry forbids the line. Brackets give the direction of the field that is absorbed. Only the main shares of the kinetic energy are given.", "The values leave out spin–orbit coupling.", "The remaining notes are on the crystal's structure and ground state.", "r²SCAN+U can choose the wrong magnetic order, or give one to a crystal that really has none.", "A U can give moments to a compound with one d electron that really has none, as it does the metal SrVO₃, and VO₂, whose ions really pair."], "values": {"infrared_active_lines": 9, "strongest_line_cm-1": 257, "its_intensity_km_per_mol": 4160, "total_intensity_km_per_mol": 12763, "highest_polar_longitudinal_frequency_cm-1": 744, "lines": [{"frequency_cm-1": 128, "symmetry": "Eg", "relative_intensity": null, "raman_active": true, "kinetic_energy": "Ba 100%"}, {"frequency_cm-1": 130, "symmetry": "B1g", "relative_intensity": null, "raman_active": true, "kinetic_energy": "Ba 100%"}, {"frequency_cm-1": 146, "symmetry": "A2g", "relative_intensity": null, "raman_active": false, "kinetic_energy": "O 100%"}, {"frequency_cm-1": 148, "symmetry": "A2u (∥ c)", "relative_intensity": 3, "raman_active": false, "kinetic_energy": "Ba 49%, Sn 30%"}, {"frequency_cm-1": 153, "symmetry": "Eg", "relative_intensity": null, "raman_active": true, "kinetic_energy": "O 100%"}, {"frequency_cm-1": 154, "symmetry": "Eu (⊥ c)", "relative_intensity": 10, "raman_active": false, "kinetic_energy": "Ba 49%, Sn 26%, O 18%"}, {"frequency_cm-1": 214, "symmetry": "A2u (∥ c)", "relative_intensity": 71, "raman_active": false, "kinetic_energy": "O 66%, Sn 34%"}, {"frequency_cm-1": 257, "symmetry": "Eu (⊥ c)", "relative_intensity": 100, "raman_active": false, "kinetic_energy": "O 72%, V 15%"}, {"frequency_cm-1": 268, "symmetry": "B1u", "relative_intensity": null, "raman_active": false, "kinetic_energy": "O 100%"}, {"frequency_cm-1": 271, "symmetry": "Eu (⊥ c)", "relative_intensity": 21, "raman_active": false, "kinetic_energy": "O 89%"}, {"frequency_cm-1": 310, "symmetry": "Eu (⊥ c)", "relative_intensity": 8, "raman_active": false, "kinetic_energy": "V 68%, Sn 25%"}, {"frequency_cm-1": 359, "symmetry": "B1g", "relative_intensity": null, "raman_active": true, "kinetic_energy": "O 100%"}, {"frequency_cm-1": 374, "symmetry": "A2u (∥ c)", "relative_intensity": 11, "raman_active": false, "kinetic_energy": "V 75%"}, {"frequency_cm-1": 389, "symmetry": "Eg", "relative_intensity": null, "raman_active": true, "kinetic_energy": "O 100%"}, {"frequency_cm-1": 444, "symmetry": "A1g", "relative_intensity": null, "raman_active": true, "kinetic_energy": "O 100%", "motion": "stretches V–O"}, {"frequency_cm-1": 458, "symmetry": "B2g", "relative_intensity": null, "raman_active": true, "kinetic_energy": "O 100%", "motion": "stretches V–O"}, {"frequency_cm-1": 528, "symmetry": "A2u (∥ c)", "relative_intensity": 40, "raman_active": false, "kinetic_energy": "O 93%", "motion": "stretches V–O"}, {"frequency_cm-1": 540, "symmetry": "Eu (⊥ c)", "relative_intensity": 43, "raman_active": false, "kinetic_energy": "O 96%", "motion": "stretches V–O"}, {"frequency_cm-1": 754, "symmetry": "A1g", "relative_intensity": null, "raman_active": true, "kinetic_energy": "O 100%", "motion": "stretches V–O"}]}, "structure": {"cell": {"a": 5.768, "c": 7.969}, "sites": [["Ba", "4d", 0, 0.5, 0.25], ["Sn", "2a", 0, 0, 0], ["V", "2b", 0, 0, 0.5], ["O", "4e", 0, 0, 0.2656], ["O", "8h", 0.2523, 0.2523, 0]], "relaxed_in": "r²SCAN+U (U = 1 eV on V)", "starting_structure": "a calculated one from the Alexandria database"}, "ground_state": {"method": "r²SCAN+U", "program": "dft", "energy_above_hull_meV_per_atom": 86, "magnetic_order": "antiferromagnetic"}, "notes_on_the_results": {"notes": ["The Born charges, as means over directions and each element's atoms, are 2.77 for Ba, 5.38 for Sn, 5.69 for V and −2.77 for O. A line's dipole needn't follow from the mean Born charges, since their principal values run from −4.92 to −1.92 for O."]}, "run_times": {"this_property": ["r²SCAN+U finite-difference Γ-point phonons with their ground state (20 atoms, 96 k-points, spin-polarised): 6.1 min on 16 vCPUs (Intel Xeon).", "r²SCAN+U single point with Berry-phase polarisation, 16 runs (20 atoms, 245 k-points, spin-polarised): 14 s to 2.2 min each on 16 vCPUs (Intel Xeon), summing to 17 min.", "HSE06 single point (20 atoms, 32 k-points, spin-polarised): 3.1 min on 16 vCPUs (Intel Xeon).", "HSE06 DFPT permittivity and Born charges with their ground state (20 atoms, 32 k-points, further k-points of its own for the field's response, spin-polarised): 4.1 min on 32 vCPUs (Intel Xeon).", "Together these used 9.1 vCPU-hours."]}}